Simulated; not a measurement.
{"formula": "CrV2S4", "space_group": "C2/m", "property": "surface energy and work function", "of": {"face": "(1 0 0)", "terminations": ["S, with Cr at 1.49 Å beneath it as cut", "S, with V at 1.40 Å beneath it as cut"]}, "method": {"name": "r²SCAN on a slab", "program": "dft", "known_error": "In our r²SCAN tests on four faces of Fe and Ni, work functions were 0.25 to 1.0 eV too low, and Fe's mean surface energy matched measurement; other magnets' are untested."}, "notes": ["The slab was started in the crystal's magnetic order, and no other was tried at the face.", "The surface stress is rough: in our test on one face of a metal, it went from 0.8 to 1.9 N/m with the mesh and the thickness.", "The moments are sizes, for each element's outermost atoms, however deep those lie. Each is within a sphere whose radius is about 0.4 of its atom's shortest bond, so a change in that bond at the face changes the value by that alone.", "The cut isn't flat, but goes round some atoms.", "The cut breaks 14.7 V–S (2.53 to 2.55 Å), 4.9 Cr–S (2.40 Å) and 4.9 Cr–V (2.96 Å) bonds per nm², for the two new faces together.", "The slab's two sides differ, so its energy and stress are their means, and any pair of numbers is in the order of the terminations.", "The slab is bare and stoichiometric. A learned potential (PET-OMat) chose its cut and starting positions, from which r²SCAN relaxed it, with its middle held. A reconstruction may have been missed, and no other thickness was tried.", "The remaining notes are on the crystal's structure and ground state.", "r²SCAN can give a metal moments that are too large, or that the real one lacks, and can choose the wrong order."], "caution": "The crystal's structure or ground state is in some doubt; see the notes after the results.", "structure": {"cell": {"a": 12.551, "b": 3.399, "c": 6.001, "beta": 116.35}, "sites": [["Cr", "2a", 0, 0, 0], ["V", "4i", 0.2615, 0, 0.2997], ["S", "4i", 0.1137, 0, 0.4436], ["S", "4i", 0.3672, 0, 0.0262]], "relaxed_in": "r²SCAN", "starting_structure": "a calculated one from the Materials Project", "slab": {"atoms": 28, "thickness_A": 11.2, "surface_cell": {"a": 6.0, "b": 6.8, "gamma": 90.5}}}, "values": {"mean_surface_energy_J_per_m2": 1.35, "work_function_eV": [6.79, 5.06], "mean_tensile_surface_stress_averaged_over_directions_N_per_m": 0.3, "outer_atoms_move_out_from_slab_middle_A": [{"S": -0.09}, {"S": -0.06}], "moment_within_spheres_of_topmost_atoms_μB": [{"Cr": 2.36, "V": 1.7}, {"Cr": 2.79, "V": 1.77}], "their_moment_within_spheres_in_the_crystal_μB": [{"Cr": 2.66, "V": 1.74}, {"Cr": 2.66, "V": 1.74}]}, "ground_state": {"method": "r²SCAN", "program": "dft", "energy_above_hull_meV_per_atom": 16, "magnetic_order": "antiferromagnetic"}, "notes_on_the_results": {"notes": ["Another cut of this face gives 1.04 J/m².", "The remaining notes are on the crystal's structure and ground state.", "In its magnetic order, a distortion strains the crystal by up to 0.5% and shifts atoms by up to 0.02 Å, which is averaged out in the structure that is given.", "The ground state's bands, in r²SCAN, touch or overlap only slightly, and that functional can close a real gap."]}, "run_times": {"this_property": ["The learned potential PET-OMat, first guess at the structure, which DFT may not use (14 atoms): 12 s on 4 vCPUs (AMD EPYC).", "The learned potential PET-OMat, screening and relaxations of candidate slabs, 4 runs: from 76 s (at most 96 atoms, 1 face) to 4.5 min (at most 96 atoms, 13 faces) on 16 vCPUs (AMD EPYC), summing to 11 min.", "r²SCAN relaxation in a fixed cell, 4 runs (spin-polarised, cell with vacuum): from 71 s (56 atoms, 18 k-points, 6 steps) to 2.5 min (28 atoms, 36 k-points, 6 steps) on 16 vCPUs (AMD EPYC), summing to 6.4 min.", "r²SCAN single point, 8 runs (spin-polarised): from 41 s (14 atoms, 864 k-points) to 2.1 min (28 atoms, 81 k-points, cell with vacuum) on 16 vCPUs (AMD EPYC), summing to 10 min.", "r²SCAN single point with band energies, 3 runs (spin-polarised, cell with vacuum): from 1.8 min (42 atoms, 72 k-points, bands at 20 k-points) to 4.6 min (56 atoms, 40 k-points, bands at 17 k-points) on 16 vCPUs (AMD EPYC), summing to 9.3 min.", "Together these used 9.9 vCPU-hours.", "These runs were for 4 cuts of its faces together."]}}